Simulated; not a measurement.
{"subject": "A step of wet etching: the Si–Si bond of SiH–Si at a corner of a ten-atom cage cut from silicon and capped with H, as on a (111) face, attacked in water by H₂SO₅, as an oxidant, with 3 further water molecules", "context": "The cluster is a free molecule that stands for one site of silicon, with no lattice to hold it. The etchant is met in sulfuric acid with H₂O₂. Clusters and etchants are crossed systematically, so this needn't be a workable etch, and one step's rate isn't a film's etch rate.", "cluster_smiles": "[SiH2]1[SiH]2[SiH2][SiH]3[SiH2][SiH]1[SiH2][SiH:1]([SiH2]2)[SiH2:2]3", "etchant_smiles": "[OH:3][O:4]S(O)(=O)=O", "numbered_atoms": "1 is the centre, 2 leaves it, and 3 or an atom like it attacks, and parts from 4. Protons on N, O, S and halogens are free to move, so the names are of the starting forms.", "total_charge": 0, "method": {"search": "A learned potential (OrbMol-v2), with a correction for the solvent that we fitted to DFT, searched at random for the complexes, intermediates and saddles, with protons passing directly or by way of the other molecules. It kept only paths on which the named etchant breaks the named bond, though a water may bind the centre too, and which leave the cluster's other bonds whole. So an attack by another of the molecules, on another bond or on a capping group may be faster. Most of that search ran on a quicker network that we taught to copy the potential, which then refined the lowest. A further search sought only a 1,2-shift, in which the oxidant's O binds one end of the bond, and the other end moves on to it as the oxidant splits. All structures are closed shells, so no path by way of radicals, or of the solid's own electrons and holes, was searched.", "structures_and_vibrations": "B3LYP-D4 in PySCF, in a C-PCM continuum of water with SMD's radii (but at least 2 Å for metals), then converged the lowest candidates, followed each saddle downhill to both its ends by relaxations in short steps, and gave the vibrations, by differences of its forces. Its basis is def2-SVP on H to F, and def2-TZVP on heavier atoms without the main groups' f functions, with diffuse functions on N, chalcogens and halogens. Every structure, vibration and energy here is from DFT or beyond. ", "energies": "Final energies are single points by PySCF, in the def2-TZVPD basis with density fitting, in SMD's continuum of water at 25 °C, with SMD18's radii for Br and I and at least 2 Å for each metal. Elements past Kr have def2's scalar-relativistic core potentials, and there is no other relativity, no spin–orbit coupling and no counterpoise correction. The second continuum is C-PCM, with 1.2 times the van der Waals radii (1.32 Å for H, and at least 2.4 Å for metals) and no surface tensions. The values in a vacuum are on the same structures. There most ions with two or more negative charges don't bind their last electrons, which only the basis holds in. CCSD(T) is a composite estimate of its basis limit in a vacuum, with ωB97M-V's solvation energy added: Hartree–Fock in quadruple zeta, MP2's correlation extrapolated from triple and quadruple zeta (both by PySCF), and Psi4's DLPNO-CCSD(T) less its local MP2 in triple zeta, with its normal cut-offs, but for a tight one on pairs and looser ones on triples. The bases are jun-cc-pV(n+d)Z for H, B to F and Al to Cl, cc-pwCVnZ for the d block, and aug-cc-pwCVnZ less its highest diffuse shell for the heavier p block, with core potentials from Cu on. The d block's outer cores and the heavier p block's d shells are correlated, and other cores are frozen. On 14 small reactions of ours, the local approximation was 0.014 eV (0.6% of their mean size) from canonical CCSD(T) on average, and at most 0.04 eV (3%), and bound every complex a little too weakly.", "charges_and_bond_orders": "Charges, Wiberg's bond orders (both in intrinsic atomic orbitals) and frontier levels are ωB97M-V's in SMD. Atoms are numbered by their lines in that point's own structure, and angles are in degrees.", "free_energies": "A free energy adds to each method's energy the zero-point and thermal terms of a rigid rotor and harmonic oscillator, with Grimme's free-rotor entropy for soft modes, at 1 mol/L. Each state is the lowest arrangement that was found for it, with no symmetry number or entropy of conformers, so values are for one bond. Changes of conformer and of hydrogen bonds, the moves of protons away from an intermediate's centre or within the reactants' and products' complexes, and a metal's uptake of water are all taken to be fast.", "barriers_and_rates": "The barrier is the largest rise in free energy along the path, from the separate reactants, their complex, or any intermediate that is reached before that rise's top. B3LYP-D4, with estimated thermal terms, judges which minima off the path are so reached. But where such a minimum seemed deep enough to raise the barrier, and its way in lay within about 30 kJ/mol of that top, ωB97M-V at 25 °C settles it for all methods. Every method's barrier is along the path that is lowest by ωB97M-V, which needn't be its own lowest. Rates are Eyring's, with no tunnelling or recrossing. The continuum is that of pure water at 25 °C at every temperature, which is a rough stand-in for a hot or concentrated bath, and its own entropy is counted in the energy. Bringing molecules together costs a gas's entropy here, so a barrier from the separate reactants probably grows too fast with temperature, by roughly 15 kJ/mol in 100 K, and these rates give no reliable activation energy."}, "known_errors": "These calculations missed their check against measurements, in every method. On 31 measured rates of molecules in water, ωB97M-V's barriers are 13 kJ/mol (17%) off on average, which is over a hundredfold in rate. It orders 49 of 53 clearly different pairs of molecules' rates rightly, but its differences are about as far off as the measured ones are large. Against 19 etch rates of Si, Ge and their compounds, each taken as one site's barrier, it's 27 kJ/mol (30%) off, and orders only 16 of 21 clear pairs rightly, so it doesn't predict selectivities. Its 22 activation energies are 30 kJ/mol (51%) too low on average. No molecule tested an oxidation, fluoride's attack on Si, or any bond of Si or Ge but Si–O, and nothing tested HfO₂, ZrO₂, a low-k film or any III–V compound but AlN. For Si–Si and Si–H bonds, ωB97M-V's barriers are 4 kJ/mol (5%) off on average against five etch rates of silicon, in baths with no oxidant. In our oxidations by peroxides, ωB97M-V is on average 14 kJ/mol (about 12% of the barrier) above CCSD(T) at 100 highest saddles whose O–O is over 1.7 Å, by up to 49, but on average level with it at 292 shorter ones. So a barrier with a long O–O is probably too high, and its choice between two mechanisms with unlike O–O lengths is unreliable. The products' complex is the lowest oxidised form that was found, which may lie further steps beyond the last saddle. In our own tests, three new searches in place of the one, with an earlier and less thorough way of following them up, moved 102 barriers by 4 kJ/mol (6%) on average, 13 of them by over 10, and by at most 26. Converging and vibrating the structures again in a triple-zeta basis on every atom moved 21 smaller cases' barriers by 1.2 kJ/mol (1.4%) on average, and by at most 4. The forces leave out the grid's response. Adding it, on a finer grid, moved 34 structures' free energies by 0.3 kJ/mol on average (0.4% of a typical barrier), and by at most 3.", "separate_reactants": {"about": "The zero of every level is the cluster alone at 1 mol/L, and the etchant together with its waters at 1 mol/L, each in the continuum. That leaves out the coming together of HSO₅⁻ and H₃O⁺ from a dilute bath, whose free energy is +20 kJ/mol by ωB97M-V at 1 mol/L, from three waters round each.", "cluster": {"centre": "Si8", "centre's_charge": 0.03, "centre's_neighbours": [{"atoms": "Si8–Si10", "group": "SiH₂(Si), which leaves", "length_ang": 2.347, "bond_order": 0.99, "charge": 0.24}, {"atoms": "Si8–Si7", "group": "SiH₂(Si)", "length_ang": 2.347, "bond_order": 0.99, "charge": 0.24, "angle_from_the_leaving_atom": 109}, {"atoms": "Si8–Si9", "group": "SiH₂(Si)", "length_ang": 2.347, "bond_order": 0.99, "charge": 0.24, "angle_from_the_leaving_atom": 109}, {"atoms": "Si8–H22", "group": "H", "length_ang": 1.492, "bond_order": 0.96, "charge": -0.08, "angle_from_the_leaving_atom": 110}], "highest_filled_eV": -9.508, "lowest_empty_eV": 0.382}, "etchant_with_its_waters": {"molecules": "HSO₅⁻ + H₃O⁺ + 2 H₂O", "highest_filled_eV": -10.793}}, "mechanism": "oxidation in one step", "lowest_path_found": [{"point": "the reactants' complex", "molecules": "Si₁₀H₁₆ + HSO₅⁻ + H₃O⁺ + 2 H₂O", "free_energy_at_25_C_kJ_per_mol": {"ωB97M-V": 27.3, "PBE0-D3(BJ)": 28.0, "r²SCAN-D4": 32.0, "LC-ωPBE-D3(BJ)": 22.4, "ωB97M-V in C-PCM": 38.2}, "energy_without_thermal_terms_by_ωB97M-V_kJ_per_mol": -25.1, "centre": "Si8", "centre's_charge": 0.03, "centre's_neighbours": [{"atoms": "Si8–Si10", "group": "SiH₂(Si), which leaves", "length_ang": 2.347, "bond_order": 0.99, "charge": 0.24}, {"atoms": "Si8–Si7", "group": "SiH₂(Si)", "length_ang": 2.347, "bond_order": 0.99, "charge": 0.24, "angle_from_the_leaving_atom": 113}, {"atoms": "Si8–Si9", "group": "SiH₂(Si)", "length_ang": 2.349, "bond_order": 0.99, "charge": 0.24, "angle_from_the_leaving_atom": 107}, {"atoms": "Si8–H31", "group": "H", "length_ang": 1.493, "bond_order": 0.96, "charge": -0.08, "angle_from_the_leaving_atom": 110}]}, {"point": "saddle 1", "what": "Between the two ends of its descents, Si8–O11 forms, Si10–O11 forms, Si8–Si10 breaks, O11–O12 breaks, H41 moves from O11 to O18 and H43 moves from O17 to O14.", "unstable_mode_per_cm": "535i", "that_mode_mostly_changes": ["O11–O12", "Si8–O11", "Si10–O11"], "free_energy_at_25_C_kJ_per_mol": {"ωB97M-V": 141.9, "PBE0-D3(BJ)": 124.9, "r²SCAN-D4": 96.0, "LC-ωPBE-D3(BJ)": 159.9, "ωB97M-V in C-PCM": 160.7}, "energy_without_thermal_terms_by_ωB97M-V_kJ_per_mol": 92.9, "centre": "Si8", "centre's_charge": 0.01, "centre's_neighbours": [{"atoms": "Si8–Si10", "group": "SiH₂(O)(Si), which leaves", "length_ang": 2.441, "bond_order": 0.77, "charge": 0.55}, {"atoms": "Si8–Si7", "group": "SiH₂(Si)", "length_ang": 2.351, "bond_order": 0.98, "charge": 0.23, "angle_from_the_leaving_atom": 111}, {"atoms": "Si8–Si9", "group": "SiH₂(Si)", "length_ang": 2.351, "bond_order": 0.99, "charge": 0.24, "angle_from_the_leaving_atom": 108}, {"atoms": "Si8–O11", "group": "O(O)(Si)", "length_ang": 2.602, "bond_order": 0.14, "charge": -0.5, "hydrogen_bonds_accepted": 1, "angle_from_the_leaving_atom": 43}, {"atoms": "Si8–H31", "group": "H", "length_ang": 1.49, "bond_order": 0.94, "charge": -0.1, "angle_from_the_leaving_atom": 119}], "other_changing_bonds": [{"atoms": "Si10–O11", "length_ang": 1.858, "bond_order": 0.4}, {"atoms": "O11–O12", "length_ang": 1.645, "bond_order": 0.76}, {"atoms": "O11–H41", "length_ang": 1.383, "bond_order": 0.27}, {"atoms": "O14–H43", "length_ang": 1.436, "bond_order": 0.23}, {"atoms": "O17–H43", "length_ang": 1.055, "bond_order": 0.59}, {"atoms": "O18–H41", "length_ang": 1.088, "bond_order": 0.56}]}, {"point": "the products' complex", "molecules": "Si₁₀H₁₆O + HSO₄⁻ + H₃O⁺ + 2 H₂O", "free_energy_at_25_C_kJ_per_mol": {"ωB97M-V": -443.6, "PBE0-D3(BJ)": -417.0, "r²SCAN-D4": -422.2, "LC-ωPBE-D3(BJ)": -438.6, "ωB97M-V in C-PCM": -442.5}, "energy_without_thermal_terms_by_ωB97M-V_kJ_per_mol": -506.6, "centre": "Si8", "centre's_charge": 0.67, "centre's_neighbours": [{"atoms": "Si8–Si10", "group": "SiH₂(O)(Si), which leaves", "length_ang": 3.142, "bond_order": 0, "charge": 0.84}, {"atoms": "Si8–Si7", "group": "SiH₂(Si)", "length_ang": 2.349, "bond_order": 0.96, "charge": 0.2}, {"atoms": "Si8–Si9", "group": "SiH₂(Si)", "length_ang": 2.356, "bond_order": 0.96, "charge": 0.19}, {"atoms": "Si8–O11", "group": "O(Si)", "length_ang": 1.677, "bond_order": 0.7, "charge": -0.97, "hydrogen_bonds_accepted": 1}, {"atoms": "Si8–H31", "group": "H", "length_ang": 1.488, "bond_order": 0.93, "charge": -0.12}]}], "barrier": {"at_25_C_kJ_per_mol": {"ωB97M-V": 141.9, "PBE0-D3(BJ)": 124.9, "r²SCAN-D4": 96.0, "LC-ωPBE-D3(BJ)": 159.9, "ωB97M-V in C-PCM": 160.7}, "range_over_the_methods_kJ_per_mol": 64.7, "that_range_as_percent_of_ωB97M-V's_barrier": 46, "by_ωB97M-V_it_runs": "from the separate reactants to saddle 1", "its_parts_by_ωB97M-V_kJ_per_mol": {"energy_in_a_vacuum": 187.6, "the_continuum": -94.7, "zero_point_energy": -4.8, "thermal_enthalpy": 2.0, "minus_T_times_entropy": 51.8}, "the_same_rise_by_the_structures'_B3LYP-D4_kJ_per_mol": 131.5}, "rates": [{"celsius": 25, "barrier_by_ωB97M-V_kJ_per_mol": 141.9, "log10_of_the_rate_per_second_with_1_mol_per_L_of_etchant_with_its_parts_together": {"ωB97M-V": -12.1, "PBE0-D3(BJ)": -9.1, "r²SCAN-D4": -4.0, "LC-ωPBE-D3(BJ)": -15.2, "ωB97M-V in C-PCM": -15.4}}, {"celsius": 80, "barrier_by_ωB97M-V_kJ_per_mol": 152.4, "log10_of_the_rate_per_second_with_1_mol_per_L_of_etchant_with_its_parts_together": {"ωB97M-V": -9.7, "PBE0-D3(BJ)": -7.2, "r²SCAN-D4": -2.9, "LC-ωPBE-D3(BJ)": -12.3, "ωB97M-V in C-PCM": -12.5}}, {"celsius": 130, "barrier_by_ωB97M-V_kJ_per_mol": 162.0, "log10_of_the_rate_per_second_with_1_mol_per_L_of_etchant_with_its_parts_together": {"ωB97M-V": -8.1, "PBE0-D3(BJ)": -5.9, "r²SCAN-D4": -2.1, "LC-ωPBE-D3(BJ)": -10.4, "ωB97M-V in C-PCM": -10.5}}], "rival_saddles": [{"between_the_same_states_as": "saddle 1", "point": "saddle 2", "what": "Between the two ends of its descents, Si8–O11 forms, Si10–O11 forms, Si8–Si10 breaks, O11–O12 breaks, H36 moves from O11 to O18 and H42 moves from O19 to O14.", "unstable_mode_per_cm": "547i", "that_mode_mostly_changes": ["O11–O12", "Si8–O11", "Si10–O11"], "free_energy_at_25_C_kJ_per_mol": {"ωB97M-V": 150.2, "PBE0-D3(BJ)": 127.9, "r²SCAN-D4": 94.4, "LC-ωPBE-D3(BJ)": 170.5, "ωB97M-V in C-PCM": 158.6}, "energy_without_thermal_terms_by_ωB97M-V_kJ_per_mol": 101.2, "centre": "Si8", "centre's_charge": 0.17, "centre's_neighbours": [{"atoms": "Si8–Si10", "group": "SiH₂(Si), which leaves", "length_ang": 2.446, "bond_order": 0.78, "charge": 0.29}, {"atoms": "Si8–Si7", "group": "SiH₂(Si)", "length_ang": 2.397, "bond_order": 0.89, "charge": 0.2, "angle_from_the_leaving_atom": 93}, {"atoms": "Si8–Si9", "group": "SiH₂(Si)", "length_ang": 2.34, "bond_order": 0.98, "charge": 0.25, "angle_from_the_leaving_atom": 122}, {"atoms": "Si8–O11", "group": "OH(O)", "length_ang": 2.207, "bond_order": 0.24, "charge": -0.42, "hydrogen_bonds_accepted": 0, "angle_from_the_leaving_atom": 67}, {"atoms": "Si8–H31", "group": "H", "length_ang": 1.487, "bond_order": 0.94, "charge": -0.09, "angle_from_the_leaving_atom": 117}], "other_changing_bonds": [{"atoms": "Si10–O11", "length_ang": 2.571, "bond_order": 0.15}, {"atoms": "O11–O12", "length_ang": 1.731, "bond_order": 0.67}, {"atoms": "O14–H42", "length_ang": 1.485, "bond_order": 0.21}, {"atoms": "O19–H42", "length_ang": 1.04, "bond_order": 0.62}]}], "net_reaction": {"about": "That bond's reaction with the neutral reagent, between separate molecules in the continuum with no explicit water, each at 1 mol/L but for water, which is pure. The path's own products may differ from these, as by taking up water. Against eight measured equilibria, ωB97M-V's net reactions are 28 kJ/mol (109%) too favourable for the four in which HF replaces a borate's OH, and 6 (47%) off on average for the rest.", "smiles": "O=S(=O)(O)OO + [SiH2]1[SiH]2[SiH2][SiH]3[SiH2][SiH]1[SiH2][SiH]([SiH2]2)[SiH2]3 >> O1[SiH2][SiH]2[SiH2][SiH]3[SiH2][SiH]1[SiH2][SiH]([SiH2]2)[SiH2]3 + O=S(=O)(O)O", "free_energy_at_25_C_kJ_per_mol": {"ωB97M-V": -485.6, "PBE0-D3(BJ)": -460.4, "r²SCAN-D4": -467.6, "LC-ωPBE-D3(BJ)": -477.9, "CCSD(T)": -488.1, "ωB97M-V in C-PCM": -486.8}, "energy_without_thermal_terms_by_ωB97M-V_kJ_per_mol": -489.1}, "other_saddles_or_held_points": {"about": "These are the structures' own B3LYP-D4 energies, with no thermal terms, above the reactants' complex. None is on the paths above.", "list": [{"between": ["the reactants' complex", "an adduct"], "is_a_saddle": true, "energy_kJ_per_mol": 138.3, "changing_bonds_ang": ["Si–O 1.86", "O–H 2.72", "O–H 1.48", "O–H 1.05"]}]}, "starts_in_the_search": 38085, "series": ["A bond at a corner of a ten-atom cage cut from silicon and capped with H, as on a (111) face, in which what changes is the centre's groups", "Si–Si bonds of a centre with H in cages cut from silicon, in which what changes is the site", "MH–M′ in a ten-atom cage, as on a (111) face, in which what changes is the elements", "SiH–Si at a corner of a ten-atom cage cut from silicon and capped with H, as on a (111) face with each etchant"], "structures_ang": {"the separate cluster": ["Si 2.608 -0.470 -0.555", "Si 1.339 -1.629 1.045", "Si -0.480 -2.666 -0.016", "Si -1.821 -1.046 -1.058", "Si -0.543 0.114 -2.649", "Si 1.279 1.159 -1.601", "Si 0.479 2.664 0.014", "Si -0.793 1.516 1.619", "Si 0.545 -0.113 2.651", "Si -2.605 0.468 0.556", "H 3.126 -1.426 -1.574", "H 3.776 0.179 0.103", "H 2.189 -2.660 1.708", "H -1.287 -3.418 0.986", "H 0.016 -3.638 -1.030", "H -2.979 -1.706 -1.727", "H -0.052 -0.833 -3.688", "H -1.392 1.138 -3.322", "H 2.089 1.896 -2.615", "H -0.364 3.701 -0.643", "H 1.624 3.352 0.674", "H -1.299 2.478 2.642", "H -0.253 -0.840 3.678", "H 1.694 0.539 3.339", "H -3.433 -0.253 1.562", "H -3.466 1.494 -0.097"], "the reactants' complex": ["Si -3.882 1.863 -0.289", "Si -4.208 -0.407 -0.800", "Si -3.484 -1.729 1.002", "Si -1.206 -1.331 1.425", "Si -1.022 0.941 1.979", "Si -1.604 2.265 0.129", "Si -0.451 1.726 -1.844", "Si -0.681 -0.563 -2.304", "Si -2.960 -0.955 -2.714", "Si -0.040 -1.943 -0.517", "O 4.924 -1.486 0.463", "O 3.869 -2.377 0.873", "S 3.369 -2.026 2.420", "O 2.346 -3.038 2.563", "O 4.531 -2.170 3.270", "O 2.868 -0.651 2.379", "O 1.986 0.728 0.372", "O 3.554 -0.134 -1.493", "O 2.198 3.221 0.871", "H -4.350 2.703 -1.428", "H -4.692 2.228 0.907", "H -5.656 -0.658 -1.057", "H -4.292 -1.409 2.212", "H -3.700 -3.168 0.680", "H -0.769 -2.173 2.576", "H -2.013 1.223 3.057", "H 0.320 1.286 2.515", "H -1.408 3.708 0.454", "H -1.091 2.482 -2.959", "H 0.974 2.143 -1.793", "H 0.110 -0.914 -3.520", "H -3.423 -0.132 -3.867", "H -3.177 -2.387 -3.061", "H -0.435 -3.340 -0.857", "H 1.428 -1.929 -0.325", "H 1.644 3.453 1.634", "H 4.043 0.514 -2.027", "H 4.472 -0.976 -0.260", "H 2.091 1.732 0.575", "H 2.574 0.468 -0.411", "H 3.104 -0.717 -2.127", "H 1.836 3.740 0.134", "H 2.302 0.189 1.164"], "saddle 1": ["Si -4.532 -0.528 1.095", "Si -3.762 -0.409 -1.120", "Si -2.920 -2.492 -1.780", "Si -1.088 -2.985 -0.399", "Si -2.000 -3.358 1.730", "Si -2.833 -1.314 2.512", "Si -1.027 0.175 2.432", "Si -0.227 0.522 0.249", "Si -1.966 1.093 -1.226", "Si 0.849 -1.490 -0.620", "O 2.107 -0.125 -0.703", "O 3.526 -0.515 -1.437", "S 3.814 0.556 -2.585", "O 4.044 1.850 -1.899", "O 5.037 0.035 -3.169", "O 2.665 0.609 -3.468", "O 2.324 3.452 -1.090", "O 3.217 0.663 1.360", "O 2.676 3.228 1.476", "H -5.707 -1.443 1.166", "H -4.988 0.817 1.549", "H -4.865 0.062 -2.009", "H -2.497 -2.398 -3.208", "H -3.994 -3.525 -1.711", "H -0.567 -4.315 -0.867", "H -3.079 -4.388 1.717", "H -0.955 -3.833 2.685", "H -3.349 -1.413 3.909", "H 0.084 -0.332 3.288", "H -1.424 1.508 2.973", "H 0.578 1.771 0.361", "H -2.419 2.469 -0.872", "H -1.430 1.149 -2.616", "H 0.960 -1.750 -2.083", "H 1.714 -2.370 0.219", "H 3.368 3.814 1.828", "H 1.886 3.391 2.019", "H 2.405 3.415 -0.077", "H 1.418 3.174 -1.321", "H 3.065 1.659 1.448", "H 2.715 0.311 0.461", "H 4.174 0.516 1.259", "H 2.999 2.741 -1.477"], "the products' complex": ["Si -2.577 2.487 -2.205", "Si -3.162 0.285 -2.778", "Si -4.170 -0.753 -0.931", "Si -2.681 -0.795 0.885", "Si -2.144 1.430 1.388", "Si -1.059 2.472 -0.410", "Si 0.889 1.443 -1.207", "Si 0.524 -0.778 -1.881", "Si -1.237 -0.886 -3.442", "Si -0.984 -2.339 0.391", "O 0.268 -1.795 -0.573", "O 0.637 -0.029 1.817", "S 1.112 -0.399 3.138", "O 2.018 -1.573 3.072", "O 2.008 0.807 3.670", "O 0.094 -0.546 4.158", "O 3.869 1.404 1.860", "O 4.252 -0.590 -0.016", "O 2.622 -2.343 0.712", "H -1.968 3.164 -3.384", "H -3.808 3.239 -1.832", "H -4.117 0.299 -3.925", "H -4.575 -2.140 -1.293", "H -5.400 0.003 -0.565", "H -3.396 -1.412 2.043", "H -3.465 2.120 1.495", "H -1.457 1.612 2.687", "H -0.744 3.883 -0.038", "H 2.033 1.565 -0.271", "H 1.259 2.156 -2.465", "H 1.761 -1.295 -2.527", "H -1.564 -2.309 -3.738", "H -0.705 -0.263 -4.687", "H -0.362 -2.886 1.617", "H -1.624 -3.468 -0.340", "H 2.720 1.041 2.998", "H 4.697 1.666 2.295", "H 3.580 2.193 1.370", "H 4.171 0.140 0.648", "H 3.329 -1.634 0.378", "H 5.174 -0.890 0.032", "H 1.792 -2.211 0.181", "H 2.389 -2.072 1.675"], "saddle 2": ["Si 0.073 -4.000 2.356", "Si 1.753 -2.396 2.006", "Si 2.351 -2.402 -0.261", "Si 0.472 -1.979 -1.598", "Si -1.119 -3.661 -1.223", "Si -1.789 -3.494 1.018", "Si -2.514 -1.308 1.482", "Si -0.819 0.366 1.219", "Si 0.875 -0.328 2.679", "Si -0.674 0.038 -1.201", "O 0.621 1.724 0.245", "O 1.805 2.931 0.616", "S 3.122 2.592 -0.202", "O 2.749 2.609 -1.635", "O 3.604 1.287 0.202", "O 3.983 3.707 0.169", "O -3.328 2.772 -1.372", "O -0.903 3.677 -0.779", "O 0.858 4.005 -2.557", "H -0.315 -4.000 3.795", "H 0.578 -5.360 2.017", "H 2.945 -2.728 2.840", "H 2.841 -3.762 -0.624", "H 3.441 -1.435 -0.544", "H 0.876 -1.954 -3.034", "H -0.539 -5.006 -1.489", "H -2.279 -3.465 -2.136", "H -2.891 -4.460 1.302", "H -2.933 -1.248 2.914", "H -3.706 -0.979 0.652", "H -1.548 1.571 1.695", "H 0.246 -0.521 4.017", "H 1.934 0.704 2.811", "H -0.215 1.088 -2.138", "H -2.114 -0.192 -1.516", "H 0.013 2.434 -0.128", "H -3.337 2.288 -2.213", "H -3.593 2.114 -0.709", "H -1.002 4.437 -0.185", "H -1.827 3.372 -1.022", "H 0.073 3.905 -1.881", "H 1.651 3.444 -2.186", "H 0.581 3.613 -3.405"]}, "run_times": ["search by a learned potential (OrbMol-v2) plus a model of solvation, 6 runs (43 atoms): 532 to 1,204 s each on 32 vCPUs (AMD EPYC, Intel Xeon).", "convergence of saddles, with the descents to their ends, by B3LYP-D4 in C-PCM water, in PySCF, 12 runs (43 atoms): 2,072 to 11,749 s each on 32 vCPUs (AMD EPYC, Intel Xeon).", "relaxation of the lowest candidates by B3LYP-D4 in C-PCM water, in PySCF, 5 runs (43 atoms): 1,921 to 11,301 s each on 32 vCPUs (AMD EPYC, Intel Xeon).", "vibrations by B3LYP-D4 in C-PCM water, in PySCF, 17 runs (26 to 43 atoms): 543 to 3,660 s each on 32 vCPUs (AMD EPYC, Intel Xeon).", "def2-TZVPD single points in PySCF, in four functionals in SMD water, and in ωB97M-V also in C-PCM and a vacuum, 7 runs (43 atoms): 1,279 to 3,279 s each on 16 vCPUs (AMD EPYC, Intel Xeon).", "search by a learned potential (OrbMol-v2) plus a model of solvation, 5 runs (17 to 27 atoms): 37 to 750 s each on 16 vCPUs (AMD EPYC, Intel Xeon).", "relaxation of the lowest candidates by B3LYP-D4 in C-PCM water, in PySCF, 2 runs (26 to 27 atoms): 52 to 148 s each on 16 vCPUs (AMD EPYC, Intel Xeon).", "relaxation of the lowest candidates by B3LYP-D4 in C-PCM water, in PySCF, 2 runs (17 atoms): 199 to 1,300 s each on 8 vCPUs (AMD EPYC).", "vibrations by B3LYP-D4 in C-PCM water, in PySCF, 2 runs (17 atoms): 233 to 281 s each on 16 vCPUs (AMD EPYC).", "def2-TZVPD single points in PySCF, in four functionals in SMD water, and in ωB97M-V also in C-PCM and a vacuum, 5 runs (7 to 26 atoms): 83 to 874 s each on 4 vCPUs (AMD EPYC).", "search by a learned potential (OrbMol-v2) plus a model of solvation, 2 runs (7 to 8 atoms): 141 to 193 s each on 4 vCPUs (AMD EPYC).", "relaxation of the lowest candidates by B3LYP-D4 in C-PCM water, in PySCF, 2 runs (7 to 8 atoms): 51 to 68 s each on 4 vCPUs (AMD EPYC).", "vibrations by B3LYP-D4 in C-PCM water, in PySCF, 2 runs (7 to 8 atoms): 86 to 151 s each on 4 vCPUs (AMD EPYC).", "def2-TZVPD single points in PySCF, in four functionals in SMD water, and in ωB97M-V also in C-PCM and a vacuum (27 atoms): 681 s on 8 vCPUs (Intel Xeon)."]}